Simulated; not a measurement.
{"formula": "TaVWMo", "space_group": "F-43m", "property": "Bader charges", "method": {"name": "r²SCAN, with Bader's analysis of the density", "program": "our DFT code", "known_error": "In our tests on over 100 crystals, our DFT code's and VASP's mean charges of an element differed by 0.01 e in the median, and by about 0.3 e at most, in perchlorates, where our DFT code's match a calculation with all the electrons."}, "notes": ["A Bader charge is not an oxidation state: in a salt it's usually smaller, and in an alloy it also counts how the atoms share the space.", "Our own script averages the atoms' charges, and gives any maximum of the density on a bond between two like atoms of a non-metal or metalloid to those atoms.", "Electrons between the atoms, as in an electride, count as an atom's unless the density has a maximum there.", "The values leave out spin–orbit coupling."], "values": {"mean_charges_e": {"Ta": 0.36, "V": 0.66, "W": -0.74, "Mo": -0.27}, "mean_basin_volumes_Å3": {"Ta": 15.8, "V": 11.1, "W": 18.8, "Mo": 16.8}}, "structure": {"cell": {"a": 6.301}, "sites": [["Ta", "4a", 0, 0, 0], ["V", "4c", 0.25, 0.25, 0.25], ["W", "4d", 0.75, 0.75, 0.75], ["Mo", "4b", 0.5, 0.5, 0.5]], "relaxed_in": "r²SCAN", "starting_structure": "a calculated one from the Open Quantum Materials Database"}, "ground_state": {"method": "r²SCAN", "program": "our DFT code", "energy_above_hull_meV_per_atom": 91, "magnetic_order": "none"}, "run_times": {"this_property": ["Our DFT code, r²SCAN single point with Bader charges (4 atoms, 15×15×15 k-mesh): 11 s on 4 vCPUs (AMD EPYC)."]}}